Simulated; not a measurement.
{"formula": "Sr3Au2As4", "space_group": "C2/m", "property": "relaxed structure and formation energy", "method": {"name": "r²SCAN+rVV10", "program": "dft"}, "notes": ["The values with spin–orbit coupling rest on a further run, with no atom moved. All the others leave it out.", "The hull is built from a list of measured and predicted phases of these elements, in the same method. Most of those were relaxed by a learned potential and then loosely by DFT, which in a few left the potential's cell as it was.", "In our tests the cohesive energies of 22 transition metals missed by 0.4 eV per atom on average, and a compound carries its elements' errors in proportion.", "The states at the Fermi level are averaged over about 0.1 eV.", "A label such as Sr1 counts that element's sites, in the structure's order.", "The formation energy is relative to fcc Sr (ferromagnetic in r²SCAN+rVV10, unlike the real metal; the moments lower that metal by about 8 meV per Sr atom), fcc Au and grey As.", "Our list of phases has no other structure of this formula, so none was compared."], "values": {"formation_energy_eV_per_atom": -0.937, "energy_above_hull_meV_per_atom": 79, "cohesive_energy_eV_per_atom": 3.79, "band_gap_eV": 0.0, "states_at_fermi_level_per_eV_per_atom": 0.09, "unenhanced_sommerfeld_coefficient_mJ_per_K2_per_mol_of_atoms": 0.21, "density_g_per_cm3": 7.06, "volume_Å3_per_atom": 25.0, "magnetic_order": "none", "formation_energy_with_spin_orbit_eV_per_atom": -0.942, "band_gap_with_spin_orbit_eV": 0.0, "states_at_fermi_level_with_spin_orbit_per_eV_per_atom": 0.1, "dimensions_of_bonding": 3, "is_polar": false, "nearest_neighbours_Å": {"As–As": 2.53, "Au–As": 2.54, "Sr–As": 3.22}, "neighbours": {"Sr1": "8 As (2 at 3.22, 4 at 3.24 and 2 at 3.45 Å) and 4 Au at 3.37 Å", "Sr2": "8 As at 3.23 to 3.68 Å and 4 Au (2 at 3.34, 1 at 3.42 and 1 at 3.45 Å)", "Au": "3 As at 2.54 Å [AuAs₃ trigonal plane]", "As1": "2 Au at 2.54 Å (123° apart) and 6 Sr at 3.22 to 3.38 Å", "As2": "2 As at 2.53 Å, 1 Au at 2.54 Å and 6 Sr at 3.23 to 3.68 Å"}, "shortest_distances_of_other_pairs_Å": {"Sr–Sr": 3.93}, "lowest_mixture_of_other_formulas": [{"formula": "SrAuAs", "space_group": "P6_3/mmc", "share_of_atoms": 0.667, "formation_energy_eV_per_atom": -1.053, "structure_is_from": "the Materials Project"}, {"formula": "SrAs3", "space_group": "C2/m", "share_of_atoms": 0.178, "formation_energy_eV_per_atom": -0.746, "structure_is_from": "the Materials Project"}, {"formula": "Sr3As4", "space_group": "Fdd2", "share_of_atoms": 0.156, "formation_energy_eV_per_atom": -1.163, "structure_is_from": "the Materials Project"}], "energy_above_that_mixture_meV_per_atom": 79}, "structure": {"cell": {"a": 11.587, "b": 4.455, "c": 8.962, "beta": 103.46}, "sites": [["Sr", "2a", 0, 0, 0], ["Sr", "4i", 0.3502, 0, 0.343], ["Au", "4i", 0.37, 0, 0.7302], ["As", "4i", 0.0735, 0, 0.3689], ["As", "4i", 0.2926, 0, 0.9729]], "relaxed_in": "r²SCAN+rVV10", "before_relaxation": {"source": "a calculated one from the Alexandria database", "space_group": "C2/m", "cell": {"a": 11.774, "b": 4.491, "c": 9.115, "beta": 103.46}, "sites": [["Sr", "2a", 0, 0, 0], ["Sr", "4i", 0.3487, 0, 0.344], ["Au", "4i", 0.3705, 0, 0.7303], ["As", "4i", 0.0716, 0, 0.3688], ["As", "4i", 0.2941, 0, 0.9737]]}}, "notes_on_the_results": {"notes": ["DFT reaches this structure both by itself and after a learned potential has taken the relaxation's first steps. No distortion of lower symmetry was looked for, except any that an order of spins or orbitals brings, so the crystal may be unstable against one.", "Through its 8 As, Sr1 shares faces with 6 Sr, edges with 6 Sr and 4 Au, and corners with 8 Sr and 2 Au. Through its 8 As, Sr2 shares faces with 6 Sr, edges with 6 Sr and 4 Au, and corners with 8 Sr and 5 Au. Through its 3 As, Au shares edges with 6 Sr, and corners with 6 Sr and 2 Au (Au–As–Au 123°).", "No moments survive from a start with parallel spins.", "It has no gap, as the valence and conduction bands overlap, by at least 0.47 eV.", "With spin–orbit coupling it has no gap, as the valence and conduction bands overlap by at least 0.46 eV. Without it there is none, as they overlap by at least 0.47 eV. The two overlaps come from different k-points, so a change in them needn't all be the coupling's."], "on_the_method": {"known_error": "On compounds with a large volume per atom in our tests, it missed measured formation enthalpies by 0.06 eV per atom and volumes by 1.7% on average. Its competing phases and elements may have used any of our builds. Put on one zero, their energies agreed within 0.13 meV per atom in nine of ten, but about one magnetic run in fifty ended in another state."}}, "run_times": {"relaxation_and_ground_state": ["The learned potential PET-MAD, first guess at the structure, which DFT may not use (9 atoms): 13 s on 4 vCPUs (AMD EPYC).", "r²SCAN+rVV10 single point, 3 runs (9 atoms): from 13 s (162 k-points, light settings) to 22 s (50 k-points, spin-polarised) on 4 vCPUs (AMD EPYC), summing to 54 s.", "r²SCAN+rVV10 single point, 2 runs (9 atoms): 10 s (162 k-points, spin-polarised, light settings) and 14 s (450 k-points) on 16 vCPUs (AMD EPYC).", "r²SCAN+rVV10 relaxation, 3 runs (9 atoms): from 11 s (72 k-points, 6 steps) to 29 s (450 k-points, 6 steps) on 16 vCPUs (AMD EPYC), summing to 62 s.", "r²SCAN+rVV10 single point with band energies, 3 runs (9 atoms, 200 k-points): from 7 s (bands at 15 k-points) to 13 s (bands at 264 k-points) on 16 vCPUs (AMD EPYC), summing to 32 s.", "r²SCAN+rVV10 single point with density of states (9 atoms, 108 k-points, 864-point k-mesh for the density of states): 17 s on 16 vCPUs (AMD EPYC).", "r²SCAN+rVV10+SOC single point with density of states (9 atoms, 108 k-points, 864-point k-mesh for the density of states): 46 s on 16 vCPUs (AMD EPYC).", "r²SCAN+rVV10+SOC single point with band energies (9 atoms, 108 k-points, bands at 13 k-points): 17 s on 16 vCPUs (AMD EPYC).", "Together these used 57 vCPU-minutes."]}}